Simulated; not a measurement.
{"formula": "Zr6CS3", "space_group": "P2_1/c", "property": "orbital make-up of the electronic states", "method": {"name": "r²SCAN, with Löwdin's projections of the states", "program": "our DFT code", "known_error": "In our tests on 61 crystals, our DFT code and VASP agreed within 0.05 eV on a centre and 1 point on a share nine times in ten, but another choice of orbitals often changes a share by 10 to 60% of itself, and typically moves a centre by 0.1 eV, or by 0.3 for an early metal's d and 0.7 for a metal's p."}, "notes": ["Our DFT code projects the states on free atoms' orbitals, made orthogonal by Löwdin's method, and our own script averages over energy, so counts and shares are approximate.", "A shell's centre is the mean energy of the middle 80% of its filled states, over all its element's atoms, and its marks are the means around their 10% and 90% points. Its count includes its share of the bonds, so a formally empty shell has one too.", "Energies are from the Fermi level, and states are counted down to −17 eV. A shell may have gaps between its marks, so its centre is a mean and needn't be a level. Weight in a distant band can pull a mark far out, and the centre too.", "Densities of states are of both spins, and are converged to about 5%, except beside narrow peaks and in dips. Those at the Fermi level are averaged over about 0.1 eV, so beside a steep edge they take in its tail.", "The rest of the states lies in shells that aren't named, such as most elements' outer s, or in no orbital, as between the atoms. Most metals' empty p shells aren't projected on, so their neighbours' counts and shares take in part of that weight."], "values": {"filled_shells": {"Zr 4d": {"electrons_per_atom": 3.1, "centre_eV": -2.68, "lower_mark_eV": -8.0, "upper_mark_eV": -0.6}, "C 2p": {"electrons_per_atom": 3.3, "centre_eV": -3.53, "lower_mark_eV": -4.5, "upper_mark_eV": -2.5}, "S 3p": {"electrons_per_atom": 4.4, "centre_eV": -5.99, "lower_mark_eV": -7.0, "upper_mark_eV": -4.4}}, "states_at_the_fermi_level_per_eV_per_atom": 0.55, "mean_states_per_eV_per_atom_in_ranges_from_the_fermi_level": {"−1.5 to 0 eV": 0.61, "−0.3 to 0 eV": 0.44, "0 to 0.3 eV": 0.53, "0 to 1.5 eV": 0.62}, "shares_at_the_fermi_level_percent": {"Zr 4d": 83, "S 3p": 5, "C 2p": 1, "the rest": 10}, "states_at_the_fermi_level_per_eV_per_atom_of_its_element": {"Zr 4d": 0.76, "C 2p": 0.082, "S 3p": 0.095}}, "structure": {"cell": {"a": 6.067, "b": 6.599, "c": 10.561, "beta": 123.48}, "sites": [["Zr", "4e", 0.0859, 0.195, 0.4351], ["Zr", "4e", 0.2518, 0.6612, 0.4259], ["Zr", "4e", 0.3986, 0.0237, 0.2332], ["C", "2a", 0, 0, 0], ["S", "2d", 0.5, 0, 0.5], ["S", "4e", 0.1822, 0.125, 0.7373]], "relaxed_in": "r²SCAN", "starting_structure": "a calculated one from the Alexandria database"}, "ground_state": {"method": "r²SCAN", "program": "our DFT code", "energy_above_hull_meV_per_atom": 87, "magnetic_order": "none"}, "notes_on_the_results": {"notes": ["Within 1.5 eV of the Fermi level the density of states, per eV and atom and averaged over about 0.1 eV, is highest (1.05) at −1.45 eV. It stays above half of that from −1.93 to −0.78 eV, which reaches beyond those 1.5 eV. Within 1.5 eV of the Fermi level it is lowest (0.25) at −0.50 eV."]}, "run_times": {"this_property": ["Our DFT code, r²SCAN single point with density of states (20 atoms, 144 k-points, 880-point k-mesh for the density of states): 2.6 min on 16 vCPUs (Intel Xeon)."]}}